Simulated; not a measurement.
{"formula": "RuP3", "space_group": "P-1", "property": "point defect", "of": {"defect": "C on P's site", "site": ["P", "2i", 0.1604, 0.7815, 0.3424]}, "method": {"name": "HSE06 supercell at one k-point, with the atoms held where r²SCAN left them after a search in PBEsol, and corrected for its size", "program": "VASP 6.6.1, with our DFT code for the band gap and the permittivities, and pydefect 0.10.1 for the correction", "known_error": "Only two deep acceptors' levels were checked, which were 0.06 and 0.13 eV deeper than measured."}, "notes": ["Charges from +1 to −1 were calculated, in a supercell of 64 atoms whose images lie 9.5 Å apart. There, at one mean-value k-point, away from Γ, VASP relaxed ten defect structures with PBEsol, and then, with r²SCAN, the best at each charge that the defect held. A relaxation stops, often at its first step in the second functional, once it is predicted to gain under 4 meV more in the first or 8 meV in the second, and that gain is counted. One that runs out of steps may have up to 50 meV left. The size correction (after Kumagai and Oba) uses a static permittivity of 20 to 21 by axis. Of three sites it is on the one that is lowest at a charge of −1, by 0.92 and 1.52 eV in PBEsol. Its other charges were started only there, and on another site its levels may differ. Of the six sites that P has, only three were calculated.", "Only the nearest neighbours are listed, so longer bonds may be left out.", "The remaining notes are on the crystal's structure and ground state.", "The gap in r²SCAN is typically 20 to 30% too narrow, by our tests."], "caution": "Some of these results are doubtful; see the notes after them.", "values": {"host_band_gap_eV": 1.93, "stable_charges": [0, -1], "transition_levels": [{"charges": "0/-1", "above_valence_band_eV": null, "below_conduction_band_eV": null}]}, "structure": {"cell": {"a": 5.895, "b": 5.953, "c": 8.118, "alpha": 68.66, "beta": 70.26, "gamma": 72.78}, "sites": [["Ru", "2i", 0.2232, 0.3664, 0.0437], ["Ru", "2i", 0.2726, 0.0699, 0.6278], ["P", "2i", 0.1604, 0.7815, 0.3424], ["P", "2i", 0.1774, 0.6619, 0.7658], ["P", "2i", 0.1825, 0.0519, 0.9409], ["P", "2i", 0.3068, 0.4713, 0.5521], ["P", "2i", 0.3297, 0.0814, 0.3195], ["P", "2i", 0.3476, 0.6832, 0.0855]], "relaxed_in": "r²SCAN", "starting_structure": "a calculated one from the Materials Project"}, "ground_state": {"method": "r²SCAN", "program": "our DFT code", "energy_above_hull_meV_per_atom": 0, "magnetic_order": "none"}, "notes_on_the_results": {"notes": ["VASP then ran HSE06 on two of the defect's structures and on the perfect cell, with the atoms held. Those are the states that were stable in r²SCAN or might become so, and the hybrid hasn't tested any other charge. The valence-band top is the perfect cell's highest level, moved by r²SCAN's step from its k-point to the true top, and the gap of 1.9 eV is HSE06's by our DFT code.", "A carrier is widely spread in the hybrid. In so small a cell its exchange with itself and the size correction then make its level too deep, so that isn't settled. In our tests such acceptors came out 0.15 to 0.35 eV deeper than measured.", "As the Fermi level rises through the gap, the defect's charge goes from 0 to −1. (0/−1) isn't settled, and came out 0.24 eV above the valence-band top and 1.69 eV below the conduction-band bottom. No positive state was found to be stable in the gap.", "Counting from the valence-band top, the study from r²SCAN's energies, in the same gap, has (0/−1) shallow, about 0.037 eV from the valence-band top by a hydrogen-like model.", "At a charge of −1, it has 3 P at 1.86 to 1.90 Å, where P had 3 P at 2.20 Å and 1 Ru at 2.40 Å (of which 1 Ru is now 2.62 Å away). At a charge of 0, with one unpaired electron and 67% of the atoms' spin on two Ru, it has 3 P at 1.86 to 1.90 Å and 1 Ru at 2.59 Å, where P had 3 P at 2.20 Å and 1 Ru at 2.40 Å.", "At a charge of 0, HSE06 leaves a force of 0.7 eV/Å, net of any in the perfect cell, on an atom, so that state might gain up to some tenths of an eV by relaxing. At a charge of 0 a carrier has a wide orbital, which in so small a cell gains up to 0.13 eV too much by exchange with itself, so it may be bound that much less."]}, "run_times": {"this_property": ["Our DFT code, r²SCAN single point (16 atoms, 48 k-points): 12 s on 4 vCPUs (AMD EPYC).", "Our DFT code, HSE06 single point with band energies (16 atoms, 75 k-points, bands at 5 k-points): 6.0 min on 16 vCPUs (AMD EPYC).", "Our DFT code, r²SCAN single point with band energies (16 atoms, 75 k-points, bands at 4 k-points): 7 s on 16 vCPUs (AMD EPYC).", "Our DFT code, r²SCAN DFPT Γ-point phonons, permittivity and Born charges with their ground state (16 atoms, 112 k-points, further k-points of its own for the field's response): 2.4 min on 16 vCPUs (AMD EPYC).", "pydefect, finite-size charge corrections, 10 runs: 2 to 3 s each on 4 vCPUs (AMD EPYC), summing to 26 s.", "Its runs, timed or not, include those on the perfect crystal, and the semilocal search for the defect's structures."]}}